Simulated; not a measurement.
{"formula": "Sr2AuGe2", "space_group": "C2/m", "property": "Mössbauer parameters", "of": {"nucleus": "197Au"}, "method": {"name": "r²SCAN", "program": "dft", "known_error": "Those of linear gold(I) were 11 to 38% too small, and those of square-planar gold(III) up to 1.9 mm/s off, most of all where the measured one is near zero."}, "notes": ["Spin–orbit coupling is left out, which can move the gradients at and beside Au. In our tests it moved some heavy elements' by next to nothing, and Bi's in Bi₂Se₃ by over half.", "The line was fitted to shifts from −1.47 to +2.45 mm/s, so one outside that range may be further off."], "values": {"sites": {"Au": {"isomer_shift_mm_per_s": null, "quadrupole_splitting_mm_per_s": 4.77, "Vzz_1e21_V_per_m2": 44.8, "asymmetry": 0.16, "Vzz_axis": "at 89° to its shortest bond (to Ge)"}}}, "structure": {"cell": {"a": 11.556, "b": 4.549, "c": 11.385, "beta": 117.27}, "sites": [["Sr", "4i", 0.0969, 0, 0.3983], ["Sr", "4i", 0.2882, 0, 0.8476], ["Au", "4i", 0.4373, 0, 0.1838], ["Ge", "4i", 0.043, 0, 0.9202], ["Ge", "4i", 0.3892, 0, 0.3931]], "relaxed_in": "r²SCAN", "starting_structure": "a calculated one from the Alexandria database"}, "ground_state": {"method": "r²SCAN", "program": "dft", "energy_above_hull_meV_per_atom": 4, "magnetic_order": "none"}, "notes_on_the_results": {"notes": ["The parameters are for atoms at rest. Velocities are for the γ ray of 77.3 keV. The splitting has the sign of eQVzz, for the ground level's tabulated quadrupole moment Q of +547 mb (Stone, IAEA, INDC(NDS)-0833, 2021).", "At Au the isomer shift comes out as +4.12 mm/s.", "By Löwdin's projections in the DFT code, Au's d orbitals hold 9.61 electrons, and dxy + dx²−y² − (dxz + dyz)/2 − dz² is −0.05, with z along the axis of Vzz. These counts move charge from anions to cations, so they compare only between sites with like neighbours, and to about 0.03 electron. A positive imbalance makes Vzz more positive, but uneven p orbitals, which aren't counted, often outweigh it.", "The isomer shift is against a source in Pt, from the density at the nucleus by a straight line that is fitted to the measured shifts of 12 sites. It misses those by nearly a fifth of their range, so the shift isn't given as a value."]}, "run_times": {"this_property": ["r²SCAN single point with electric field gradients (10 atoms, 1,512 k-points): 44 s on 16 vCPUs (Intel Xeon).", "r²SCAN single point with electric field gradients on a coarser k-mesh as a check (10 atoms, 800 k-points): 2.9 min on 4 vCPUs (Intel Xeon).", "r²SCAN single point (10 atoms, 450 k-points): 20 s on 16 vCPUs (AMD EPYC).", "Together these used 29 vCPU-minutes."]}}